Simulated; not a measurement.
{"formula": "Rb2IBr", "space_group": "R-3m", "property": "relaxed structure and formation energy", "method": {"name": "r²SCAN+rVV10", "program": "dft"}, "notes": ["A learned potential took the relaxation's first steps, and DFT finished it. No distortion of lower symmetry was looked for, except any that an order of spins or orbitals brings, so the crystal may be unstable against one.", "The values with spin–orbit coupling rest on a further run, with no atom moved. All the others leave it out.", "The hull is built from a list of measured and predicted phases of these elements, in the same method. Most of those were relaxed by a learned potential and then loosely by DFT, which in a few left the potential's cell as it was.", "The formation energy is relative to bcc Rb, solid I₂ and solid Br₂.", "Our list of phases has no other structure of this formula, so none was compared.", "The gap of a halide in r²SCAN+rVV10 is typically 25 to 35% too narrow, by our tests.", "With spin–orbit coupling a gap in r²SCAN+rVV10 is usually too narrow, so it needn't be nearer the real one than the gap without."], "values": {"formation_energy_eV_per_atom": -1.842, "energy_above_hull_meV_per_atom": 6, "cohesive_energy_eV_per_atom": 2.99, "band_gap_eV": 4.33, "gap_is_direct": true, "least_direct_gap_eV": 4.33, "density_g_per_cm3": 3.55, "volume_Å3_per_atom": 44.2, "magnetic_order": "none", "formation_energy_with_spin_orbit_eV_per_atom": -1.833, "band_gap_with_spin_orbit_eV": 4.03, "least_direct_gap_with_spin_orbit_eV": 4.03, "dimensions_of_bonding": 3, "is_polar": false, "nearest_neighbours_Å": {"Rb–Br": 3.45, "Rb–I": 3.62}, "neighbours": {"Rb": "3 Br at 3.45 Å and 3 I at 3.62 Å [RbBr₃I₃ octahedron]", "I": "6 Rb at 3.62 Å", "Br": "6 Rb at 3.45 Å"}, "lowest_mixture_of_other_formulas": [{"formula": "RbBr", "space_group": "Pm-3m", "share_of_atoms": 0.5, "formation_energy_eV_per_atom": -1.985, "structure_is_from": "the Materials Project"}, {"formula": "RbI", "space_group": "Fm-3m", "share_of_atoms": 0.5, "formation_energy_eV_per_atom": -1.71, "structure_is_from": "the Materials Project"}], "energy_above_that_mixture_meV_per_atom": 6}, "structure": {"cell": {"a": 4.996, "c": 24.535}, "sites": [["Rb", "6c", 0, 0, 0.244], ["I", "3a", 0, 0, 0], ["Br", "3b", 0, 0, 0.5]], "relaxed_in": "r²SCAN+rVV10", "before_relaxation": {"source": "a calculated one from the Alexandria database", "space_group": "R-3m", "cell": {"a": 5.094, "c": 25.287}, "sites": [["Rb", "6c", 0, 0, 0.2445], ["I", "3a", 0, 0, 0], ["Br", "3b", 0, 0, 0.5]]}}, "notes_on_the_results": {"notes": ["The RbBr in the mixture lies 3 meV per atom below its usual form, which is in space group Fm-3m (COD 9009737).", "The relaxed crystal is itself among the listed phases, one from Alexandria.", "No moments survive from a start with parallel spins.", "The band gap is direct, at Γ."], "on_the_method": {"known_error": "On compounds with a large volume per atom in our tests, it missed measured formation enthalpies by 0.06 eV per atom and volumes by 1.7% on average. Its competing phases and elements may have used any of our builds. Put on one zero, their energies agreed within 0.13 meV per atom in nine of ten, but about one magnetic run in fifty ended in another state."}}, "run_times": {"relaxation_and_ground_state": ["The learned potential PET-MAD, first guess at the structure, which DFT may not use (4 atoms): 10 s on 4 vCPUs (AMD EPYC).", "r²SCAN+rVV10 single point, 2 runs (4 atoms): 5 s (32 k-points) and 7 s (49 k-points, spin-polarised) on 4 vCPUs (Intel Xeon).", "r²SCAN+rVV10 relaxation, 2 runs (4 atoms): 10 s (49 k-points, 7 steps) and 12 s (256 k-points, 2 steps) on 4 vCPUs (Intel Xeon).", "r²SCAN+rVV10 single point with band energies, 2 runs (4 atoms, 64 k-points): 6 s (bands at 3 k-points) and 10 s (bands at 56 k-points) on 4 vCPUs (Intel Xeon).", "r²SCAN+rVV10+SOC single point with band energies (4 atoms, 32 k-points, bands at 9 k-points): 7 s on 4 vCPUs (Intel Xeon).", "r²SCAN+rVV10+SOC single point with band energies (4 atoms, 32 k-points, with a search for the band edges over many further k-points): 4 s on 16 vCPUs (Intel Xeon).", "Together these used 5.5 vCPU-minutes."]}}